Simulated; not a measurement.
{"formula": "Ba5Sb4", "space_group": "Cmce", "property": "point defect", "of": {"defect": "C on Sb's site", "site": ["Sb", "8f", 0, 0.1129, 0.6127]}, "method": {"name": "r²SCAN+rVV10 supercell at one k-point, searched from several starting structures in PBEsol, corrected for its size, and set against HSE06's band edges", "program": "VASP 6.6.1, with our DFT code for the band edges and the permittivity, our DFT code for the search for higher spins, and pydefect 0.10.1 for the correction", "known_error": "Twenty-four acceptors' levels were 0.26 eV from measured ones on average, and mostly too deep; formation energies were 0.5 eV off for Schottky and Frenkel pairs, nearly all in halides, and a like calculation of neutral oxygen vacancies was 0.8 eV off."}, "notes": ["Charges from +1 to −1 were calculated, in a supercell of 54 atoms whose images lie 12.8 Å apart. There, at one mean-value k-point, away from Γ, VASP relaxed eleven defect structures with PBEsol, and then, with r²SCAN+rVV10, the best at each charge that the defect held. A relaxation stops, often at its first step in the second functional, once it is predicted to gain under 4 meV more in the first or 8 meV in the second, and that gain is counted. One that runs out of steps may have up to 50 meV left. The size correction (after Kumagai and Oba) uses a static permittivity of 18 to 20 by axis. Of two sites it is on the one that is lowest at a charge of −1, by 0.93 eV in PBEsol. Its other charges were started only there, and on another site its levels may differ."], "caution": "Some of these results are doubtful; see the notes after them.", "structure": {"cell": {"a": 17.788, "b": 9.055, "c": 9.102}, "sites": [["Ba", "4a", 0, 0, 0], ["Ba", "16g", 0.1462, 0.1697, 0.3342], ["Sb", "8d", 0.1987, 0, 0], ["Sb", "8f", 0, 0.1129, 0.6127]], "relaxed_in": "r²SCAN+rVV10", "starting_structure": "a measured one from the Crystallography Open Database"}, "values": {"host_band_gap_eV": 0.73, "stable_charges": [0, -1], "transition_levels": [{"charges": "0/-1", "above_valence_band_eV": 0.45, "below_conduction_band_eV": 0.27}], "formation_energy_with_fermi_level_at_valence_band_top_eV": {"+1": 3.92, "0": 3.86, "-1": 4.32}, "formation_energy_with_fermi_level_in_mid_gap_eV": 3.86, "growth_for_these_energies": {"favours_the_defect": "most", "chemical_potentials_from_elements_at_0_K_eV": {"C": 0.0, "Sb": -1.52}, "in_equilibrium_with": ["elemental C", "solid Ba₃Sb₂ from our own calculations"]}, "unpaired_electrons": {"0": 1, "-1": null}, "capture_of_a_carrier": {"charge_before": -1, "captures": "hole", "zero_phonon_line_eV": 0.45, "relaxation_energy_eV": 0.21, "mean_phonon_energy_meV": 25, "huang_rhys_factor": 8.2, "classical_barrier_to_nonradiative_capture_eV": 0.07, "emission_peak_if_radiative_eV": null, "emission_width_at_300_K_eV": null}}, "ground_state": {"method": "r²SCAN+rVV10", "program": "our DFT code", "energy_above_hull_meV_per_atom": 0, "magnetic_order": "none"}, "notes_on_the_results": {"notes": ["Aligned by the mean electrostatic potential, HSE06's valence-band top lies 0.17 eV below r²SCAN+rVV10's, and its conduction-band bottom 0.14 eV above r²SCAN+rVV10's, whose gap is 0.42 eV with the supercell's settings. These values leave out spin–orbit coupling, which narrows the ground state's gap by 0.02 eV. Unless it is said below, a deep level stays put while those edges move, so its depth changes by that edge's shift.", "No positive state was found to be stable in the gap (though the crossing (+1/0) lies only 0.06 eV inside the valence band).", "At a charge of −1, it has 1 Sb at 2.22 Å, where Sb had 1 Sb at 2.90 Å, and lies 1.4 Å off the site. At a charge of 0, with one unpaired electron and 74% of the atoms' spin on one C, it has 1 Sb at 2.16 Å, where Sb had 1 Sb at 2.90 Å, and lies 1.5 Å off the site.", "Where a closed shell's last filled and first empty orbitals lay close in energy and were at least partly localised, our DFT code relaxed it in r²SCAN+rVV10 both without spin and as a triplet. For the charge of +1, where they lay 0.07 eV apart, the triplet was then relaxed in VASP too, and there it lies 0.33 eV lower than the closed shell, and so takes its place. For the charge of −1, where they lay 0.45 eV apart, the triplet was then relaxed in VASP too, and there it lies 0.02 eV higher than the closed shell. So the spin at −1 is unsure in r²SCAN+rVV10. No state with opposed spins and no net moment was sought.", "At a charge of −1 the defect can capture a hole from the valence-band top, which frees 0.45 eV. The atoms then move, by 3.1 amu^½ Å in mass-weighted distance, and give 0.21 eV to phonons, so the emission peaks at 0.24 eV. Of that relaxation, 0.08 eV is the correction for the cell's size, mostly for the ions' polarisation beyond it. The motion and its forces are only those within the cell. By the forces that set off that motion, the phonons' mean energy is 25 meV, and so the Huang–Rhys factor is 8.2. That makes the band 0.17 eV wide at half its height in the cold, and 0.25 eV at 300 K. The two states' parabolas cross 0.07 eV up, which is the classical barrier to capture without light. Any error in HSE06's gap passes into these energies. Stiff modes rule the phonons' mean energy, so the Huang–Rhys factor is a lower bound. By these energies so much of what the capture frees goes to phonons that it would hardly give light, so its peak and width are only for information. In our tests in GaN, this method's emission peaks were 0.15 to 0.9 eV too low.", "By this method, the last electron at a charge of −1 is bound hardly more deeply, if at all, than one that traps itself in the perfect crystal, which gains at least 0.19 eV with its self-interaction avoided. So it may belong or pass to the host, and that charge may not be stable. Only the nearest neighbours are listed, so longer bonds may be left out.", "The remaining notes are on the crystal's structure and ground state.", "In r²SCAN+rVV10, a gap as narrow as this crystal's is often half the real one, or less."]}, "run_times": {"this_property": ["Our DFT code, r²SCAN single point, 2 runs (18 atoms): 23 s (3×3×3 k-mesh) and 34 s (72 k-points) on 4 vCPUs (Intel Xeon).", "Our DFT code, r²SCAN single point with band energies, 2 runs (18 atoms, 36 k-points): 17 s (bands at 52 k-points) and 17 s (bands at 46 k-points) on 16 vCPUs (AMD EPYC).", "Our DFT code, r²SCAN single point with band energies, 2 runs (18 atoms, 36 k-points): 26 s (bands at 7 k-points) and 2.1 min (bands at 33 k-points) on 4 vCPUs (Intel Xeon).", "Our DFT code, HSE06 single point with band energies (18 atoms, 3×3×3 k-mesh, bands at 5 k-points): 6.2 min on 32 vCPUs (AMD EPYC).", "Our DFT code, r²SCAN single point with band energies (18 atoms, 36 k-points, bands at 4 k-points): 33 s on 4 vCPUs (AMD EPYC).", "Our DFT code, r²SCAN DFPT Γ-point phonons, permittivity and Born charges with their ground state (18 atoms, 36 k-points, further k-points of its own for the field's response): 2.6 min on 16 vCPUs (AMD EPYC).", "pydefect, finite-size charge corrections, 27 runs: 2 to 4 s each on 4 vCPUs (AMD EPYC), summing to 69 s.", "Our DFT code, r²SCAN+rVV10 relaxation of a supercell's atoms, to compare its spins, 4 runs (54 atoms, 1 k-point): from 3.1 min (4 steps) to 21 min (spin-polarised, 8 steps) on 4 vCPUs (Intel Xeon), summing to 47 min.", "Its runs, timed or not, include those on the perfect crystal, and any on an element, but not those behind its hull of competing phases."]}}